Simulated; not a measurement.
{"formula": "Sc3RuZn2", "space_group": "P4/mmm", "property": "Bader charges", "method": {"name": "r²SCAN, with Bader's analysis of the density", "program": "our DFT code", "known_error": "In our tests on over 100 crystals, our DFT code's and VASP's mean charges of an element differed by 0.01 e in the median, and by about 0.3 e at most, in perchlorates, where our DFT code's match a calculation with all the electrons."}, "notes": ["A Bader charge is not an oxidation state: in a salt it's usually smaller, and in an alloy it also counts how the atoms share the space.", "Our own script averages the atoms' charges, and gives any maximum of the density on a bond between two like atoms of a non-metal or metalloid to those atoms.", "Electrons between the atoms, as in an electride, count as an atom's unless the density has a maximum there."], "values": {"mean_charges_e": {"Sc": 1.47, "Ru": -1.84, "Zn": -1.29}, "mean_basin_volumes_Å3": {"Sc": 11.4, "Ru": 25.0, "Zn": 23.7}}, "structure": {"cell": {"a": 3.282, "c": 9.913}, "sites": [["Sc", "1a", 0, 0, 0], ["Sc", "2g", 0, 0, 0.3475], ["Ru", "1d", 0.5, 0.5, 0.5], ["Zn", "2h", 0.5, 0.5, 0.173]], "relaxed_in": "r²SCAN", "starting_structure": "a calculated one from the Alexandria database"}, "ground_state": {"method": "r²SCAN", "program": "our DFT code", "energy_above_hull_meV_per_atom": 0, "magnetic_order": "none"}, "run_times": {"this_property": ["Our DFT code, r²SCAN single point with Bader charges (6 atoms, 864 k-points): 11 s on 4 vCPUs (AMD EPYC)."]}}